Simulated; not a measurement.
{"stack_from_the_bottom_up": "Ru(0001) | 4 atomic planes of Re(0001) | Ru(0001)", "subject": "The electrical resistance and the adhesion of a thin crystalline layer between two conductors, as at the floor of a via in a chip's wiring.", "series": ["Conductors on both sides of 4 atomic planes of Re(0001) (what changes is the conductor, and with it the match of the lattices)", "Liners between two crystals of Ru(0001) (what changes is the liner, which is one sheet, a film of about 1 nm, or a few such films)"], "method": {"structure": "Plane-wave PAW r²SCAN in our DFT code, at 0 K, with a smooth cutoff centred on 450 eV and no spin–orbit coupling. The slab has 56 atoms and 26 Å², with vacuum beyond it and a dipole correction. Its crystals share one plane lattice, at which each bulk was relaxed along the normal. Each lead's outer planes keep that bulk's spacing, and the upper ones move as one block. The rest was relaxed with 28 k-points in the plane and 0.2 eV of Gaussian smearing, without spin.", "search": "The learned potentials PET-MAD-XS and PET-MAD proposed forms, in 360 relaxations and short anneals. Those varied each crystal's translation and twin, and the number of each lead's atoms at its face (by whole formula units), which come from or go to its bulk. 2 of 2 independent searches ended within 0.01 J/m² of PET-MAD's lowest. r²SCAN relaxed 4 forms, and the lowest that kept both leads' crystals whole is given. The faces, their terminations and orientation, and the repeat were chosen, and not searched. The interfaces were kept sharp, so mixing and reaction weren't tried.", "resistance": "Landauer transmission at zero bias between two semi-infinite perfect crystals, from plane-wave PAW DFT in our DFT code, in r²SCAN, PBEsol and LAK (the meta-GGA of Lebeda, Aschebrock and Kümmel), all on one structure. The junction's potential comes from a slab of 100 atoms, with about 15 Å or more of each crystal, k-points that span 38 Å or more, a Gaussian smearing of 0.1 eV and no search for lower electronic states. Each crystal's potential comes from a bulk run of its own. The plane waves fade out smoothly around 450 eV in r²SCAN, 360 eV in PBEsol and 570 eV in LAK. The conductance per area, G, is averaged over the electrons' energies at 300 K, with the atoms at rest, and is summed over 202 inequivalent k-points in r²SCAN, on a fixed mesh of 20×20. With G₁ and G₂ the perfect crystals' ballistic conductances, the specific resistance is 1/G − (1/G₁ + 1/G₂)/2, a formula that takes the arriving electrons' directions to be randomised. 1 fΩ m² is 10⁻¹⁵ Ω m².", "adhesion": "The work of adhesion parts two materials. A bare lead is left with a perfect, pure face, for which any atoms come from or go to its bulk, and a film stays on its other side. The stack has the same layers from both ends, so only its upper side was parted. Each half keeps the stack's plane lattice, and was shaken and relaxed by r²SCAN, with no search for reconstructions. The energies are single points with 66 k-points and 0.15 eV of smearing, extrapolated to none, each with a search for lower electronic states, which tries other magnetic orders in r²SCAN only. PBEsol and RPBE use r²SCAN's structures, scaled evenly to their own mean volume of the two leads."}, "checks_and_errors": {"resistance": "This method missed its lab check. On sharp joins of 27 pairs of elemental metals, the main method differed from the resistances measured in cold, mostly sputtered multilayers by a factor of 1.8 on average, with 16 too high, and several off by over threefold. A magnet counted by a quarter of the sum of its two spins' resistances. Without the 4 pairs that mix most in those samples the mean factor was 1.6. Where two pairs' measurements differ by over 75%, it ordered them rightly 83% of the time. Through a layer of h-BN it was many orders of magnitude under the one measurement, whose transferred sheet may not have been in clean contact. We found no usable measurement for a conducting liner, a residue or a compound's join. As a second code, SIESTA with TBtrans repeated 88 of our smaller junctions in PBEsol, on the same structures and by the same formula. Of those, 53 had a liner or residue, and 81 were drawn at random. It gave no result on 2 more. It hadn't finished 2 more. Our DFT code's whole resistance differed from SIESTA's by a median 1.9%, and by at most 17%.", "adhesion": "Works of adhesion missed our lab check, on 12 similar pairs, nearly all with Cu. Clean cells at 0 K differed from the measurements, most of which were made hot, by 99% of their size on average (10 too high).", "our_tests_of_these_stacks": "In 12 stacks, longer leads with refined k-points moved the resistance by under 4%, but by 9% through graphene. In eight, denser k-points moved the work by under 1%. Relaxing 4 Å more of each lead moved the work by up to 3%, and the resistance by up to 4% in six joins and by 5, 9 and 21% through three crystalline films. In 11 such stacks drawn at random, a search of twice the effort from another seed found a form over 0.01 J/m² lower once, by 0.08 J/m². The match matters more: Mo(001) | TiN(001) | Mo(001) had about three times the resistance and twice the adhesion with Mo[100] along TiN[110], atom for atom, as with their cube axes aligned, at 8:9 cells.", "limits": "The film has no vacancies or grain boundaries, and its atoms are at rest, so it lacks a real film's own resistivity, and its resistance needn't rise with its thickness. A real liner is often amorphous, off its formula or oxidised. A small repeat has no widely spaced misfit dislocations, and fixes the crystals' orientation and strain."}, "layers_in_r²SCAN": {"lower Ru": {"crystal": "hcp", "surface_cells": 4, "principal_strains_in_the_plane_percent": [0.7, 0.7], "strain_along_the_normal_percent": -0.4}, "Re": {"crystal": "hcp", "surface_cells": 4, "principal_strains_in_the_plane_percent": [-1.3, -1.3], "height_from_its_lowest_atom_to_its_highest_A": 6.79, "mean_and_largest_distance_of_an_atom_from_its_crystal's_site_A": [0.02, 0.03], "least_angle_between_its_closest_rows_and_those_of_the_crystal_below_deg": 0}, "upper Ru": {"crystal": "hcp", "surface_cells": 4, "principal_strains_in_the_plane_percent": [0.7, 0.7], "strain_along_the_normal_percent": -0.4, "least_angle_between_its_closest_rows_and_those_of_the_crystal_below_deg": 0}, "atoms_added_to_the_lower_and_the_upper_lead's_perfect_face": [0, 0]}, "resistance": {"by_method": {"r²SCAN": {"specific_resistance_fOhm_m2": 0.485, "conductance_per_fOhm_m2": 0.9168, "perfect_crystal's_ballistic_conductance_per_fOhm_m2": 1.65, "percent_of_channels_reflected": 44.5, "change_in_the_resistance_on_every_other_k_point_percent": 0.9}, "PBEsol": {"specific_resistance_fOhm_m2": 0.439, "conductance_per_fOhm_m2": 0.9549, "perfect_crystal's_ballistic_conductance_per_fOhm_m2": 1.64, "percent_of_channels_reflected": 41.9, "change_in_the_resistance_on_every_other_k_point_percent": 0.4}, "LAK": {"specific_resistance_fOhm_m2": 0.613, "conductance_per_fOhm_m2": 0.8222, "perfect_crystal's_ballistic_conductance_per_fOhm_m2": 1.66, "percent_of_channels_reflected": 50.4, "change_in_the_resistance_on_every_other_k_point_percent": -0.6}}, "range_across_methods_as_percent_of_their_mean": 33.9, "what_it_adds_to_a_via_of_10_by_10_nm_in_r²SCAN_ohm": 4.85}, "adhesion": {"Re | upper Ru": {"work_of_adhesion_J_m2": {"r²SCAN": 5.98, "PBEsol": 6.33, "RPBE": 5.17}, "work_functions_of_the_parted_faces_in_r²SCAN_eV": {"lower half": 5.08, "upper half": 4.93}}}, "other_low_forms": [{"r²SCAN_energy_over_the_given_form_J_m2": 0.029, "r²SCAN_specific_resistance_fOhm_m2": 0.808}], "with_copper_for_comparison": {"Cu(111) | 4 atomic planes of Re(0001) | Cu(111)": {"specific_resistance_fOhm_m2": {"r²SCAN": 2.4, "PBEsol": 2.28, "LAK": 2.63}, "work_of_adhesion_J_m2": {"r²SCAN": 3.29, "PBEsol": 3.54, "RPBE": 2.59}}}, "bonds_and_charges_in_r²SCAN": {"lower Ru | Re": {"spacing_of_the_two_first_layers_A": 2.13, "their_ranges_of_heights_A": [0.0, 0.0], "pairs_of_the_two_materials": {"Ru-Re": {"shortest_A": 2.65, "within_3.48_A": {"per_nm2": 46.7, "mean_A": 2.65}}}, "atoms_at_the_interface": {"lower Ru": {"Ru": {"atoms": 4, "mean_bader_charge_e": -0.09}}, "Re": {"Re": {"atoms": 4, "mean_bader_charge_e": 0.09}}}}, "Re | upper Ru": {"spacing_of_the_two_first_layers_A": 2.13, "their_ranges_of_heights_A": [0.0, 0.0], "pairs_of_the_two_materials": {"Re-Ru": {"shortest_A": 2.65, "within_3.48_A": {"per_nm2": 46.7, "mean_A": 2.65}}}, "atoms_at_the_interface": {"Re": {"Re": {"atoms": 4, "mean_bader_charge_e": 0.09}}, "upper Ru": {"Ru": {"atoms": 4, "mean_bader_charge_e": -0.09}}}}, "the leads' deeper relaxed planes": {"lower Ru": {"Ru": {"atoms": 8, "mean_bader_charge_e": -0.01}}, "upper Ru": {"Ru": {"atoms": 8, "mean_bader_charge_e": -0.01}}}, "net_bader_charge_e_per_nm2": {"lower Ru": -1.7, "Re": 3.3, "upper Ru": -1.7}}, "structure": {"about": "The relaxed slab. Its first 8 atoms and its next 8 are perfect crystal, which the lower and the upper lead continue.", "cell_A": [[5.4445, 0.0, 0.0], [-2.7222, 4.715, 0.0], [0.0, 0.0, 42.0]], "atoms_A": [["Ru", 0.0, 0.0, 8.623], ["Ru", -1.361, 2.358, 8.623], ["Ru", 2.722, 0.0, 8.623], ["Ru", 1.361, 2.358, 8.623], ["Ru", -1.361, 3.929, 6.5], ["Ru", 0.0, 1.572, 6.5], ["Ru", 1.361, 3.929, 6.5], ["Ru", 2.722, 1.572, 6.5], ["Ru", 1.366, 3.929, 32.464], ["Ru", 2.727, 1.572, 32.464], ["Ru", -1.356, 3.929, 32.464], ["Ru", 0.005, 1.572, 32.464], ["Ru", 2.727, 0.0, 34.587], ["Ru", 1.366, 2.358, 34.587], ["Ru", 0.005, 0.0, 34.587], ["Ru", -1.356, 2.358, 34.587], ["Ru", -1.361, 3.931, 15.018], ["Ru", 0.0, 1.573, 15.018], ["Ru", 1.361, 3.931, 15.018], ["Ru", 2.722, 1.573, 15.018], ["Ru", 0.0, 0.002, 12.865], ["Ru", -1.361, 2.359, 12.865], ["Ru", 2.722, 0.002, 12.865], ["Ru", 1.361, 2.359, 12.865], ["Ru", -1.361, 3.932, 10.732], ["Ru", 0.0, 1.574, 10.732], ["Ru", 1.361, 3.932, 10.732], ["Ru", 2.722, 1.574, 10.732], ["Re", -1.36, 2.358, 17.15], ["Re", 1.362, 2.358, 17.15], ["Re", 2.723, 0.0, 17.15], ["Re", 0.001, 0.0, 17.15], ["Re", 2.725, 1.569, 19.445], ["Re", 0.003, 1.569, 19.445], ["Re", -1.358, 3.927, 19.445], ["Re", 1.364, 3.927, 19.445], ["Re", -1.359, 2.359, 21.643], ["Re", 1.363, 2.359, 21.643], ["Re", 2.724, 0.002, 21.643], ["Re", 0.002, 0.002, 21.643], ["Re", 2.726, 1.571, 23.938], ["Re", 0.004, 1.571, 23.938], ["Re", -1.357, 3.928, 23.938], ["Re", 1.365, 3.928, 23.938], ["Ru", 2.727, -0.003, 26.07], ["Ru", 1.366, 2.355, 26.07], ["Ru", 0.005, -0.003, 26.07], ["Ru", -1.356, 2.355, 26.07], ["Ru", 1.366, 3.927, 28.222], ["Ru", 2.727, 1.569, 28.222], ["Ru", -1.356, 3.927, 28.222], ["Ru", 0.005, 1.569, 28.222], ["Ru", 2.727, -0.003, 30.355], ["Ru", 1.366, 2.355, 30.355], ["Ru", 0.005, -0.003, 30.355], ["Ru", -1.356, 2.355, 30.355]]}, "run_times": ["r²SCAN relaxation of a bulk crystal, in our DFT code (2 atoms): 7 s on 8 vCPUs (AMD EPYC).", "r²SCAN relaxation of a bulk crystal, in our DFT code (2 atoms): 6 s on 16 vCPUs (AMD EPYC).", "r²SCAN relaxation of the bulk crystals on their common plane lattice, in our DFT code (2 atoms): 20 s on 16 vCPUs (Intel Xeon).", "search for the stack's forms with the learned potentials PET-MAD-XS and PET-MAD, 2 runs (56 atoms): 188 to 225 s each on 16 vCPUs (Intel Xeon).", "r²SCAN relaxation of the stack, in our DFT code, 4 runs (56 atoms): 298 to 505 s each on 16 vCPUs (AMD EPYC, Intel Xeon).", "r²SCAN single point, in our DFT code, 4 runs (20 to 56 atoms): 639 to 994 s each on 16 vCPUs (AMD EPYC, Intel Xeon).", "r²SCAN relaxation of one of the parted halves, in our DFT code, 2 runs (20 to 36 atoms): 37 to 76 s each on 16 vCPUs (AMD EPYC, Intel Xeon).", "PBEsol relaxation of a bulk crystal, in our DFT code (2 atoms): 10 s on 8 vCPUs (AMD EPYC).", "PBEsol single point, in our DFT code, 3 runs (20 to 56 atoms): 181 to 1,416 s each on 16 vCPUs (AMD EPYC, Intel Xeon).", "RPBE relaxation of a bulk crystal, in our DFT code (2 atoms): 7 s on 8 vCPUs (AMD EPYC).", "RPBE single point, in our DFT code, 3 runs (20 to 56 atoms): 285 to 794 s each on 16 vCPUs (Intel Xeon).", "r²SCAN transmission in our DFT code, 2 runs (100 atoms): 606 to 618 s each on 32 vCPUs (AMD EPYC).", "PBEsol transmission in our DFT code (100 atoms): 343 s on 32 vCPUs (AMD EPYC).", "LAK transmission in our DFT code (100 atoms): 980 s on 32 vCPUs (AMD EPYC 9755)."]}